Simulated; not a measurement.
{"formula": "Hf7ZrO16", "space_group": "P-1", "property": "point defect", "of": {"defect": "interstitial H"}, "method": {"name": "DD-RSH-CAM supercell at one k-point, with the atoms held where r²SCAN left them after a search in PBEsol, and corrected for its size", "program": "VASP 6.6.1, with our DFT code for the band gap and the permittivities, and pydefect 0.10.1 for the correction", "known_error": "Hydrogen's levels were 0.13 eV from measured ones on average in eight semiconductors, though in wide gaps it came out deep where a shallow state is also seen."}, "notes": ["Charges from +1 to −1 were calculated, in a supercell of 96 atoms whose images lie 10.2 Å apart. There, at one mean-value k-point, away from Γ, VASP relaxed eleven defect structures with PBEsol, and then, with r²SCAN, the best at each charge that the defect held. A relaxation stops, often at its first step in the second functional, once it is predicted to gain under 4 meV more in the first or 8 meV in the second, and that gain is counted. One that runs out of steps may have up to 50 meV left. The size correction (after Kumagai and Oba) uses a static permittivity of 15 to 20 by axis.", "VASP then ran DD-RSH-CAM on four of the defect's structures and on the perfect cell, with the atoms held. Those are the states that were stable in r²SCAN or might become so, and the hybrid hasn't tested any other charge. The valence-band top is the perfect cell's highest level, moved by r²SCAN's step from its k-point to the true top, and the gap of 6.7 eV is DD-RSH-CAM's by our DFT code. These values leave out spin–orbit coupling, which hardly changes the ground state's gap. DD-RSH-CAM's share of exact exchange falls from 100% at short range to 22% at long range, which is the inverse of the crystal's electronic permittivity, and is half way between at 0.3 Å. Where a band edge is made of d levels whose shell isn't full, DD-RSH-CAM's gap can be far too wide: by 1 to 3 eV in the monoxides from MnO to NiO (Liu et al., 2020, J. Phys.: Condens. Matter 32, 015502). In our tests it is 0.7 eV too wide in TiO₂, whose shell is empty, and in LiCoO₂, whose cobalt has no moment, it is 6.5 eV where HSE06 gives 4.2.", "Only its likeliest places were calculated, so a lower one may have been missed. Only the nearest neighbours are listed, so longer bonds may be left out.", "The remaining notes are on the crystal's structure and ground state.", "The gap in r²SCAN is typically 20 to 30% too narrow, by our tests."], "structure": {"cell": {"a": 8.501, "b": 8.502, "c": 9.49, "alpha": 110.88, "beta": 108.04, "gamma": 104.81}, "sites": [["Hf", "2i", 0.1248, 0.1172, 0.284], ["Hf", "2i", 0.1249, 0.6171, 0.784], ["Hf", "2i", 0.1667, 0.4087, 0.0337], ["Hf", "2i", 0.166, 0.9085, 0.5341], ["Hf", "2i", 0.3331, 0.091, 0.9659], ["Hf", "2i", 0.3327, 0.59, 0.4655], ["Hf", "2i", 0.375, 0.3833, 0.7161], ["Zr", "2i", 0.3758, 0.8832, 0.2169], ["O", "2i", 0.0886, 0.1317, 0.887], ["O", "2i", 0.0887, 0.6315, 0.387], ["O", "2i", 0.1094, 0.6458, 0.0139], ["O", "2i", 0.1103, 0.1475, 0.5154], ["O", "2i", 0.1317, 0.345, 0.2349], ["O", "2i", 0.1318, 0.8452, 0.7348], ["O", "2i", 0.2442, 0.9525, 0.3635], ["O", "2i", 0.2447, 0.4518, 0.8629], ["O", "2i", 0.2551, 0.0494, 0.1371], ["O", "2i", 0.2552, 0.5479, 0.637], ["O", "2i", 0.3667, 0.1546, 0.7648], ["O", "2i", 0.3678, 0.6529, 0.2649], ["O", "2i", 0.3896, 0.3528, 0.4847], ["O", "2i", 0.3895, 0.8528, 0.9837], ["O", "2i", 0.4098, 0.8668, 0.612], ["O", "2i", 0.4113, 0.368, 0.1122]], "relaxed_in": "r²SCAN", "starting_structure": "an ordered model of a disordered alloy, made by putting other elements into a structure from the Materials Project or the Crystallography Open Database and relaxing it with the learned potential PET-OMat"}, "values": {"host_band_gap_eV": 6.7, "stable_charges": [1, -1], "transition_levels": [{"charges": "+1/-1", "above_valence_band_eV": 4.74, "below_conduction_band_eV": 1.96}]}, "ground_state": {"method": "r²SCAN", "program": "our DFT code", "energy_above_hull_meV_per_atom": 0, "magnetic_order": "none"}, "notes_on_the_results": {"notes": ["As the Fermi level rises through the gap, the defect's charge goes from +1 to −1. (+1/−1) lies 4.74 eV above the valence-band top and 1.96 eV below the conduction-band bottom. It takes more than one electron at once (negative U), and there the charge 0 lies 1.05 eV higher.", "Counting from the valence-band top, the study from r²SCAN's energies, in HSE06's gap of 5.6 eV, has (+1/−1) at 3.83 eV. That puts (+1/−1) 1.76 eV below HSE06's conduction-band bottom.", "At a charge of +1, it has 1 O at 0.99 Å. At a charge of −1, it has 1 Zr at 1.95 Å, 1 Hf at 2.02 Å and 4 O at 2.12 to 2.25 Å."]}, "run_times": {"this_property": ["Our DFT code, r²SCAN DFPT permittivity and Born charges with their ground state (48 atoms, 3×3×3 k-mesh, further k-points of its own for the field's response): 84 s on 16 vCPUs (AMD EPYC).", "Our DFT code, RPA@r²SCAN dielectric matrix at one q-point with its ground state (48 atoms, 1 k-point, 2,316 empty bands, 100 eV screening cutoff): 1.8 min on 16 vCPUs (AMD EPYC).", "Our DFT code, DD-RSH-CAM single point (48 atoms, 12 k-points): 12 min on 16 vCPUs (AMD EPYC).", "Our DFT code, DD-RSH-CAM's screened stand-in single point with band energies (48 atoms, 12 k-points, bands at 3 k-points): 7.9 min on 32 vCPUs (AMD EPYC).", "Our DFT code, r²SCAN single point (48 atoms, 3×3×3 k-mesh): 46 s on 4 vCPUs (Intel Xeon 6975P-C).", "Our DFT code, HSE06 single point with band energies (48 atoms, 12 k-points, bands at 3 k-points): 4.9 min on 32 vCPUs (AMD EPYC).", "Our DFT code, r²SCAN single point with band energies (48 atoms, 36 k-points, bands at 4 k-points): 65 s on 4 vCPUs (Intel Xeon 6975P-C).", "Our DFT code, r²SCAN DFPT Γ-point phonons, permittivity and Born charges with their ground state (48 atoms, 3×3×3 k-mesh, further k-points of its own for the field's response): 13 s on one H100 GPU.", "pydefect, finite-size charge corrections, 21 runs: 2 to 3 s each on 4 vCPUs, summing to 49 s.", "Its runs, timed or not, include those on the perfect crystal, and the semilocal search for the defect's structures."]}}